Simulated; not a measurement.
{"step": "Rh(acac)2* + H* → Rh(acac)* + Hacac*", "abbreviations": {"Hacac": "acetylacetone (enol), C5H8O2", "acac": "acetylacetonate, C5H7O2"}, "face": "MnP-type RhSi(011)", "about": "Part of a network of reactions for the thermal atomic layer deposition of RhSi on itself. The slab was cut from the crystal at rev-vdW-DF2's lattice (a = 5.570, b = 3.107, c = 6.393 Å), and is 7.0 Å thick, with its lowest 50% of atoms held and Si outermost. In rev-vdW-DF2 it had the lowest surface energy of 38 endings of 9 low-index faces that aren't polar, each in its smallest cell, at chemical potentials midway between those of the film's equilibria with its two neighbouring solids. In rev-vdW-DF2's tests of this slab with Cl, CO and an adatom, a finer k-mesh than the energies' moved an energy of adsorption by up to 0.02 eV (1.2%), and more held layers by 0.05 eV (3.8%), where the percentages are of those energies' mean size. The film is taken to be this form of the crystal, though it may grow in another, or be amorphous.", "method": "Plane-wave PAW DFT in our DFT code. rev-vdW-DF2 made the structures and vibrations, from starts that learned potentials proposed, and r²SCAN+rVV10, optB88-vdW and RPBE are single points on those structures. optB88-vdW is close kin to rev-vdW-DF2, so their agreement shows little, and RPBE has no dispersion, so it binds large fragments too weakly. A star marks what is adsorbed. Each fragment is alone in its cell on a clean face, where a film that grows is crowded and rough. Energies are electronic, with no zero-point energy unless they say so. The slab is Rh48Si48, with its lowest 48 atoms held, in a cell of 1.58 nm² by 25 Å, with a dipole correction. Its k-mesh is 2×2 shifted for structures and 2×2 shifted for energies, which are extrapolated from a Gaussian smearing of 0.2 eV. Each energy had a search for lower electronic states. rev-vdW-DF2's also tested for a magnet, and the other methods have spin only where it found one. Wavenumbers are with the slab held still, so by the reduced mass the stretch of a bond to one of its atoms is too low, by up to about half where that atom is much the lighter. Reactants and products are each at their lowest found, and apart, from runs that aren't among those timed here. Atoms count as bonded within 1.22 times the sum of their covalent radii plus 0.1 Å, and hollows of different stacking aren't told apart.", "search": "The learned potential PET-MAD began 32 scans, and refined the lowest, which it also tried at 24 other places. Another learned potential climbed from 32 copies of the lowest tops. DFT tried 2 of the lowest paths, and a lower one may exist. Moves between sites and conformers are taken to be faster than the step. One calculator jumped between all these structures, which is the likely cause of any warning on its trajectory's energy.", "known_errors": ["Against 15 barriers of small molecules on Ru, Rh, Ir and NiAl, derived from measurements (three are those of functionals that match molecular beams, one of them RPBE), the mean absolute error was 0.41 eV (46% of the mean size) in rev-vdW-DF2, 0.50 (55%) in r²SCAN+rVV10, 0.35 (39%) in optB88-vdW and 0.16 (18%) in RPBE. On average rev-vdW-DF2 put the 7 from the gas 0.56 eV (77%) too low, the 5 splittings on the surface 0.29 eV (31%) too low and the 3 recombinations 0.28 eV (22%) too high. In rev-vdW-DF2, 29 differences between them of over 0.2 eV (0.87 on average) were 58% off, and 86% had the right sign. So rev-vdW-DF2 missed our pass mark (0.2 eV and 25%, with differences under 50% off and 85% right in sign). RPBE met it. Trends between faces are barely tested. No measured case had a halogen, a precursor or a large ligand, or was on Mo or a silicide.", "In all 26 whole reactions that were checked against tabulated enthalpies (of metal halides, carbonyls and RuO₄), all four methods put the way from the gaseous precursor to the film too far uphill, by a mean 1.6 to 1.9 eV a molecule (47% to 57% of the mean size). Their spread doesn't show this error, and how it's shared among the steps is unknown.", "A random 162 steps were searched again on PET-MAD alone, about three times as hard and from another seed. In rev-vdW-DF2 its top was over 0.1 eV lower (about 14% of a typical barrier) in 24, and that much higher in 11. Only 10 of the lower ones were converged saddles that lead to the products, and those were at most 0.5 eV lower.", "As a test of the program alone, VASP made r²SCAN+rVV10 single points on the same structures for 1099 steps of smaller fragments without spin. Its barriers differed from our DFT code's by a mean 0.004 eV (0.6% of their mean size), and by at most 0.03."], "outcome": "The top is a saddle that was converged on DFT's forces, with a negative curvature along its mode. DFT relaxations from its two sides gave the structures before and after it. Those could stop at 0.05 eV/Å, so either may be a shelf and no true minimum.", "top_above_the_reactants_eV": {"r²SCAN+rVV10": 1.54, "optB88-vdW": 1.38, "RPBE": 1.48}, "reaction_energy_eV": {"rev-vdW-DF2": -0.39, "r²SCAN+rVV10": -0.29, "optB88-vdW": -0.24, "RPBE": -0.12, "range": "0.27 eV, 104% of their mean size (0.15 eV without RPBE)", "signs": "agree"}, "rates": {"about": "By transition-state theory, at kT/h over the highest in free energy of the top and the two sides, with no tunnelling, diffusion or count of equivalent paths. Where two fragments meet, a constant is per site, and is to be multiplied by both coverages. The adsorbate's atoms vibrate harmonically on a rigid slab, with imaginary modes and those under 50 cm⁻¹ raised to that, which understates the entropy of what is loosely bound.", "°C": [200, 300, 400], "forward": {"rev-vdW-DF2_zero_point_change_to_the_top_eV": -0.12, "rev-vdW-DF2_prefactor_over_the_top_at_300_°C_per_s": "4.6e+12", "log10_rate_constant_per_s": {"rev-vdW-DF2": [0.3, 2.5, 4.1], "r²SCAN+rVV10": [-2.6, 0.1, 2.1], "optB88-vdW": [-0.8, 1.6, 3.3], "RPBE": [-1.9, 0.7, 2.5], "range": [2.9, 2.4, 2.0], "range_without_RPBE": [2.9, 2.4, 2.0]}}, "backward": {"rev-vdW-DF2_zero_point_change_to_the_top_eV": -0.21, "rev-vdW-DF2_prefactor_over_the_top_at_300_°C_per_s": "6.7e+14", "log10_rate_constant_per_s": {"rev-vdW-DF2": [-0.8, 2.1, 4.0], "r²SCAN+rVV10": [-2.6, 0.6, 2.8], "optB88-vdW": [-0.3, 2.4, 4.4], "RPBE": [-0.1, 2.6, 4.5], "range": [2.5, 2.0, 1.7], "range_without_RPBE": [2.3, 1.8, 1.6]}}}, "in_rev-vdW-DF2": {"apart": {"Rh(acac)2*": "Rh to 4 Rh and 2 Si; O to 1 Si (×2)", "H*": "H to 1 Si", "Rh(acac)*": "Rh to 3 Rh and 2 Si; O to 1 Si (×2)", "Hacac*": "O to 1 Si; C to 1 Si"}, "along_the_path": {"before": {"eV_against_the_top_on_the_structures_mesh": -0.72, "parting_Rh1–O15_Å": 2.34, "forming_O15–H30_Å": 2.52, "bonded": "Rh to 4 Rh and 2 Si; O to 1 Si (×2); C to 1 Si; H to 1 Rh"}, "top": {"eV_against_the_top_on_the_structures_mesh": 0.0, "parting_Rh1–O15_Å": 2.99, "bonded": "Rh to 4 Rh and 2 Si; O to 1 Si (×2); C to 1 Si"}, "after": {"eV_against_the_top_on_the_structures_mesh": -0.44, "parting_Rh1–O15_Å": 3.05, "forming_O15–H30_Å": 1.06, "bonded": "Rh to 4 Rh and 2 Si; O to 1 Si"}}, "at_the_top": {"bonds_to_the_slab_Å": {"Rh1–Si(s)": [2.25, 2.35], "Rh1–Rh(s)": [2.66, 2.86, 2.87, 2.96], "O7–Si(s)": [1.84], "C8–Si(s)": [2.33], "O21–Si(s)": [1.72]}, "own_bonds_Å": {"C2–C6": 1.49, "C6–O7": 1.29, "C6–C8": 1.43, "C8–C10": 1.45, "C10–C11": 1.5, "C10–O15": 1.27, "C16–C20": 1.49, "C20–O21": 1.33, "C20–C22": 1.38, "C22–C24": 1.44, "C24–C25": 1.5, "Rh1–O29": 2.06, "C24–O29": 1.26, "Rh1–H30": 1.77}, "bader_charge_e": -1.75, "bader_charges_e": {"Rh1": -0.45, "C2": -0.01, "C6": 0.75, "O7": -1.29, "C8": -0.23, "C10": 0.81, "C11": 0.01, "O15": -1.06, "C16": 0.01, "C20": 0.64, "O21": -1.35, "C22": -0.04, "C24": 0.83, "C25": -0.01, "O29": -1.11}, "work_function_eV": {"clean": 4.84, "with_it": 3.88}, "d_band_centre_of_the_bonded_atoms_when_clean_eV": -2.07, "largest_move_of_a_slab_atom_Å": 0.7, "wavenumbers_cm-1": "911i 47 53 58 66 77 78 86 91 97 107 114 118 137 152 167 169 180 192 203 213 227 236 264 278 343 369 374 393 453 479 493 517 521 552 601 612 632 638 783 837 900 912 914 926 967 982 986 997 999 1002 1011 1015 1031 1163 1167 1219 1222 1311 1331 1335 1336 1346 1352 1390 1396 1403 1406 1414 1415 1421 1425 1442 1478 1536 1562 2691 2860 2889 2938 2976 2987 2998 3002 3037 3038 3042 3061 3070 3092", "structure_Å": "Rh1 0.00 0.00 0.87; C2 3.21 -4.16 2.84; H3 3.65 -4.51 1.86; H4 3.97 -3.50 3.29; H5 3.02 -5.04 3.46; C6 1.99 -3.39 2.49; O7 2.17 -2.15 2.17; C8 0.73 -4.07 2.39; H9 0.78 -5.12 2.66; C10 -0.54 -3.46 2.71; C11 -1.68 -4.36 3.11; H12 -1.48 -5.42 2.88; H13 -1.85 -4.25 4.19; H14 -2.59 -4.04 2.59; O15 -0.78 -2.21 2.73; C16 -3.86 4.12 3.11; H17 -4.74 3.56 3.46; H18 -3.54 4.83 3.88; H19 -4.17 4.65 2.19; C20 -2.77 3.16 2.73; O21 -3.18 2.20 1.91; C22 -1.47 3.31 3.16; H23 -1.25 4.18 3.78; C24 -0.37 2.43 2.84; C25 1.04 2.90 3.04; H26 1.11 3.72 3.77; H27 1.42 3.27 2.07; H28 1.67 2.05 3.34; O29 -0.59 1.27 2.38; H30 -0.23 -1.46 1.84; Si(s) -0.15 0.15 -1.47; Rh(s) -2.47 -0.16 -0.76; Rh(s) 1.92 1.32 -0.80; Rh(s) -0.77 2.34 -0.60; Rh(s) -0.42 -2.15 -0.62; Si(s) 1.80 -1.32 0.57; Si(s) 0.37 -4.33 0.09; Si(s) -3.05 2.04 0.21"}}, "run_times": ["a search for a fragment's poses with the learned potential PET-MAD (125 atoms): 1,314 s on 16 vCPUs (AMD EPYC).", "a search for a step's saddles with the learned potential PET-MAD (126 atoms): 2,359 s on 16 vCPUs (AMD EPYC).", "rev-vdW-DF2 search for a saddle and its ends in our DFT code, with the learned potential PET-MAD choosing the steps, 2 runs (126 atoms): 621 to 3,735 s each on 16 vCPUs (AMD EPYC, Intel Xeon).", "rev-vdW-DF2 relaxation of a slab in our DFT code (96 atoms): 34 s on 16 vCPUs (AMD EPYC).", "rev-vdW-DF2 single point on a slab in our DFT code, with a search for lower electronic states, 3 runs (96 to 126 atoms): 30 to 331 s each on 16 vCPUs (AMD EPYC).", "r²SCAN+rVV10 single point on a slab in our DFT code, with a search for lower electronic states, 2 runs (96 to 126 atoms): 138 to 160 s each on 16 vCPUs (AMD EPYC).", "optB88-vdW single point on a slab in our DFT code, with a search for lower electronic states, 2 runs (96 to 126 atoms): 26 to 137 s each on 16 vCPUs (AMD EPYC, Intel Xeon).", "RPBE single point on a slab in our DFT code, with a search for lower electronic states, 2 runs (96 to 126 atoms): 19 to 36 s each on 16 vCPUs (AMD EPYC).", "searches for saddles and their ends with a learned potential, and not DFT (126 atoms): 32 s on one shared H100.", "rev-vdW-DF2 force constants of an adsorbate by finite differences in our DFT code, 5 runs (126 atoms): 755 to 1,271 s each on 16 vCPUs (AMD EPYC, Intel Xeon)."]}